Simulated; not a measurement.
{"formula": "Mo3SnN", "space_group": "Pm-3m", "property": "electric field gradients and quadrupole couplings", "method": {"name": "r²SCAN", "program": "dft", "known_error": "In our tests on 74 crystals, 83 quadrupole couplings of various elements lay typically 10% from the measured ones, and within 25% four times in five, though small ones can be far off."}, "notes": ["The gradients are for atoms at rest. Vzz is the tensor's principal value of largest size. A coupling is the size of eQVzz/h, for the isotope's tabulated quadrupole moment Q (Stone, IAEA, INDC(NDS)-0833, 2021).", "Spin–orbit coupling is left out, which can move the gradients at and beside Sn. In our tests it moved some heavy elements' by next to nothing, and Bi's in Bi₂Se₃ by over half."], "structure": {"cell": {"a": 4.164}, "sites": [["Mo", "3c", 0, 0.5, 0.5], ["Sn", "1a", 0, 0, 0], ["N", "1b", 0.5, 0.5, 0.5]], "relaxed_in": "r²SCAN", "starting_structure": "a calculated one from the Open Quantum Materials Database"}, "values": {"sites": {"Mo": {"Vzz_1e21_V_per_m2": -15.5, "asymmetry": 0.0, "Vzz_axis": "along ⟨100⟩ (towards a neighbouring N)", "isotope": "95Mo", "quadrupole_coupling_size_MHz": 8.25, "highest_NQR_line_MHz": 2.48}, "Sn": {"Vzz_1e21_V_per_m2": 0.0}, "N": {"Vzz_1e21_V_per_m2": 0.0}}}, "ground_state": {"method": "r²SCAN", "program": "dft", "energy_above_hull_meV_per_atom": 131, "magnetic_order": "none"}, "notes_on_the_results": {"notes": ["Among the atoms of Mo, Vzz lies along 3 different directions.", "By Löwdin's projections, Mo's d orbitals hold 5.27 electrons, and dxy + dx²−y² − (dxz + dyz)/2 − dz² is +0.14, with z along the axis of Vzz. These counts move charge from anions to cations, so they compare only between sites with like neighbours, and to about 0.03 electron. A positive imbalance makes Vzz more positive, but uneven p orbitals, which aren't counted, often outweigh it."]}, "run_times": {"this_property": ["r²SCAN single point with electric field gradients, 2 runs (5 atoms): 4 s (2,916 k-points) and 7 s (5,488 k-points) on 4 vCPUs (AMD EPYC).", "r²SCAN single point (5 atoms, 1,372 k-points): 6 s on 4 vCPUs (Intel Xeon).", "Together these used 68 vCPU-seconds."]}}